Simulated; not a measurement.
{"formula": "Bi7Fe3Ti3O21", "space_group": "Cm", "property": "magnetic ground state among collinear orders", "method": {"name": "r²SCAN+U (U = 2.5 eV on Fe and 1.4 eV on Ti)", "program": "dft", "known_error": "On oxides and halides with a U in our tests, it told rightly whether a magnet has a net moment or is an antiferromagnet in 158 of 184, missed measured ordered moments by 0.3 μB on average, and gave an order to 10 of 11 that really have none. Its competing phases and elements may have used any of our builds. Put on one zero, their energies agreed within 0.13 meV per atom in nine of ten, but about one magnetic run in fifty ended in another state."}, "notes": ["The moments are spins alone, and a site's is that within a sphere whose radius is about 0.4 of its atom's shortest bond.", "A label such as Fe1 counts that element's sites, in the structure's order.", "The values with spin–orbit coupling rest on a further run, with no atom moved and the spins started along c. All the others leave it out.", "In our tests on oxides, the gap in r²SCAN with a U missed measured ones by 0.5 eV on average, and was about as often too wide as too narrow.", "With spin–orbit coupling a gap in r²SCAN+U is usually too narrow, so it needn't be nearer the real one than the gap without."], "caution": "Some of these results are doubtful; see the notes after them.", "structure": {"cell": {"a": 5.707, "b": 5.55, "c": 28.331, "beta": 95.35}, "sites": [["Bi", "2a", 0, 0, 0], ["Bi", "2a", 0.0337, 0, 0.1657], ["Bi", "2a", 0.0862, 0, 0.3052], ["Bi", "2a", 0.1584, 0, 0.4589], ["Bi", "2a", 0.2425, 0, 0.6014], ["Bi", "2a", 0.3242, 0, 0.7426], ["Bi", "2a", 0.4475, 0, 0.9118], ["Fe", "2a", 0.4874, 0, 0.2409], ["Fe", "2a", 0.6211, 0, 0.5219], ["Fe", "2a", 0.7017, 0, 0.6639], ["Ti", "2a", 0.4377, 0, 0.0971], ["Ti", "2a", 0.5617, 0, 0.3809], ["Ti", "2a", 0.7888, 0, 0.8109], ["O", "2a", 0.3747, 0, 0.0341], ["O", "2a", 0.4124, 0, 0.1721], ["O", "2a", 0.4679, 0, 0.3127], ["O", "2a", 0.5329, 0, 0.4486], ["O", "2a", 0.6142, 0, 0.5907], ["O", "2a", 0.694, 0, 0.7328], ["O", "2a", 0.7925, 0, 0.8728], ["O", "4b", -0.0046, 0.2594, 0.7985], ["O", "4b", 0.1498, 0.2407, 0.1078], ["O", "4b", 0.1619, 0.2489, 0.9545], ["O", "4b", 0.1994, 0.2319, 0.2453], ["O", "4b", 0.2586, 0.2414, 0.3798], ["O", "4b", 0.3329, 0.235, 0.5157], ["O", "4b", 0.412, 0.2339, 0.658]], "relaxed_in": "r²SCAN+U (U = 2.5 eV on Fe and 1.4 eV on Ti)", "starting_structure": "a calculated one from the Materials Project"}, "values": {"magnetic_order": "antiferromagnetic", "kind_of_order_is_decided_in_this_method": true, "net_moment_μB_per_formula_unit": 0.0, "site_moments_μB": {"Fe1": [3.87, -3.87], "Fe2": [3.87, -3.87], "Fe3": [3.87, -3.87], "O2": [0.09, -0.09], "O3": [0.06, -0.06], "O4": [0.05, -0.05], "O5": [0.04, -0.04], "O6": [0.1, -0.1], "O11": [0.07, -0.07], "O13": [0.06, -0.06], "O14": [0.06, -0.06]}, "with_spin_orbit": {"sizes_of_spin_moments_μB": {"Fe": 3.87}}, "without_it_on_the_same_k_points": {"sizes_of_spin_moments_μB": {"Fe": 3.87}}, "list_of_orders": [{"order": "the ground state's order (spins opposed in all of the Fe1–Fe1 pairs at 4.00 Å, all of the Fe2–Fe2 pairs at 4.00 Å, all of the Fe3–Fe3 pairs at 4.00 Å, all of the Fe2–Fe3 pairs at 4.02 Å, none of the Fe1–Fe2 pairs at 7.89 Å and all of the Fe1–Fe3 pairs at 16.44 Å)", "energy_meV_per_magnetic_atom": -189}, {"order": "spins opposed in all of the Fe1–Fe1 pairs at 4.00 Å, all of the Fe2–Fe2 pairs at 4.00 Å, all of the Fe3–Fe3 pairs at 4.00 Å, all of the Fe2–Fe3 pairs at 4.02 Å, none of the Fe1–Fe2 pairs at 7.89 Å and none of the Fe1–Fe3 pairs at 16.44 Å", "energy_meV_per_magnetic_atom": -189}, {"order": "spins opposed in all of the Fe1–Fe1 pairs at 4.00 Å, all of the Fe2–Fe2 pairs at 4.00 Å, all of the Fe3–Fe3 pairs at 4.00 Å, all of the Fe2–Fe3 pairs at 4.02 Å, all of the Fe1–Fe2 pairs at 7.89 Å and none of the Fe1–Fe3 pairs at 16.44 Å", "energy_meV_per_magnetic_atom": -189}, {"order": "parallel spins", "energy_meV_per_magnetic_atom": 0}]}, "ground_state": {"method": "r²SCAN+U", "program": "dft", "energy_above_hull_meV_per_atom": 30}, "notes_on_the_results": {"notes": ["By their coarse meshes of k-points, the list's energies can be several meV off.", "Spins are opposed in all of the Fe1–Fe1 pairs at 3.98 Å and in all of the Fe2–Fe2 pairs at 3.98 Å. The pairs that O bridges at over 140° are Fe–O–Fe at 3.98 Å (165°) and 4.01 Å (165°), all opposed.", "This is the lowest state found from 25 collinear starts. The list's distances and energies, per Fe, are from rougher runs with fewer k-points, on the structure relaxed from parallel spins. With the two compared states relaxed and with the full k-points, this state lies 196 meV per Fe below parallel spins. The list leaves out further states, from −189 up.", "The ground state's band edges weren't searched for again with spin–orbit coupling, so its gap with that may be too wide."]}}